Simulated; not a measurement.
{"formula": "AuSn2Se4", "space_group": "Cc", "property": "plasma frequency and Fermi velocity", "method": {"name": "r²SCAN+rVV10", "program": "The DFT code and BoltzTraP2 26.3.1", "known_error": "In our tests on 28 metals, its plasma frequencies missed the measured ones by 13% in the median and were mostly too high, most of all in the magnets Fe and FeSn, at 1.7 and 2.6 times the measured."}, "notes": ["BoltzTraP2 interpolated the bands from 438 irreducible k-points. The sums over the Fermi surface are at 300 K, without spin–orbit coupling. The plasma frequency is Drude's, unscreened. All electrons are taken to have one mean free path λ, which isn't calculated. Correlations that make electrons heavier are left out."], "values": {"plasma_frequency_eV": 2.6, "rms_fermi_velocity_1e5_m_per_s": 5.29, "resistivity_times_mean_free_path_1e-16_ohm_m2": 38.5, "lowest_plasma_frequency_eV": 2.27, "highest_plasma_frequency_eV": 2.76, "resistivity_times_mean_free_path_along_best_axis_1e-16_ohm_m2": 34.7, "resistivity_times_mean_free_path_along_worst_axis_1e-16_ohm_m2": 49.3}, "structure": {"cell": {"a": 10.274, "b": 11.808, "c": 7.825, "beta": 131.02}, "sites": [["Au", "4a", 0, 0.1258, 0], ["Sn", "4a", 0.0725, 0.4888, 0.7292], ["Sn", "4a", 0.3451, 0.2386, 0.7743], ["Se", "4a", 0.0612, 0.2564, 0.7391], ["Se", "4a", 0.1239, 0.2708, 0.2928], ["Se", "4a", 0.3238, 0.0063, 0.7645], ["Se", "4a", 0.3324, 0.4794, 0.7101]], "relaxed_in": "r²SCAN+rVV10", "starting_structure": "a calculated one from the Alexandria database"}, "ground_state": {"method": "r²SCAN+rVV10", "program": "dft", "energy_above_hull_meV_per_atom": 91, "magnetic_order": "none"}, "notes_on_the_results": {"notes": ["The plasma frequency is 2.76 eV along b, 2.75 normal to the ab plane and 2.27 along a, with a root mean square of 2.60. On their own k-mesh, these sums have 0.24 states per eV and atom at the Fermi level.", "The resistivity times λ is 34.7 × 10⁻¹⁶ Ω m² normal to the ab plane, 34.7 along b and 49.3 along a, with a harmonic mean of 38.5.", "The remaining notes are on the crystal's structure and ground state.", "The crystal's structure is within 0.1 Å of space group I4_1md."]}, "run_times": {"this_property": ["r²SCAN+rVV10 single point with band energies, 5 runs (14 atoms, 5×5×5 k-mesh): from 25 s (bands at 63 k-points) to 88 s (bands at 320 k-points) on 16 vCPUs (AMD EPYC), summing to 4.8 min.", "BoltzTraP2, band interpolation and Boltzmann transport, 3 runs (14 atoms, 4 bands): from 3 s (63 irreducible k-points) to 4 s (438 irreducible k-points) on 4 vCPUs (AMD EPYC), summing to 10 s.", "Together these used 78 vCPU-minutes."]}}